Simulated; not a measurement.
{"series": "Guests put into the same voids of amorphous W₄N, in which only the guest changes", "guest": "Bi", "host": "amorphous W₄N", "what": "One extra Bi atom, put in turn into each cell's roomiest void and the roomiest that lies 4.5 Å or more from that, and the lowest way that was found out of the place in which it comes to rest. That can be the site of a host atom, which it has pushed away. These are single hops, often uphill or with neighbours moving too, and not a path across the film.", "method": "Plane-wave PAW DFT in our DFT code, in neutral cells at the host's own lattice, with a Gaussian smearing of 0.1 eV and no vibrational terms. r²SCAN relaxed the atoms to about 0.025 eV/Å, and ran climbing-image elastic bands to 0.06, at the one k-point (¼, ¼, ¼) and without the program's default test that a top has only one unstable direction. Its energies are single points with a search for lower electronic states, on a shifted 2×2×2 mesh, with a smooth cutoff centred on 510 eV, and are extrapolated to no smearing. PBEsol and RPBE have the same structures, scaled to the host's volume in that functional, with no relaxation or search of their own, so a very low barrier can come out negative. They start from r²SCAN's state, or for a foreign guest from V to Ni afresh, with a moment on it.", "search": "The learned potential PET-MAD-S 1.6 let the guest fall, up to six times, to any lower state that it found within 2 Å or behind a barrier under 0.3 eV. It then pulled it in up to 16 directions until it rested in a well 2 Å or more away, and relaxed up to six of those paths. r²SCAN ran up to four of the lowest. From r²SCAN's start, another learned potential then made bands to up to 32 points around the guest, and r²SCAN ran up to three of the lowest. Where r²SCAN met a lower start, both searches proposed again from there, for up to six rounds in all. r²SCAN's lowest band from the last start that moves the guest 1.8 Å or more is given, with any that ends in a well preferred.", "definitions": "The solution energy is the cell's with the guest, less the host's and that of an atom of the guest's element. Where the host relaxed to a lower state once the guest was taken out, that state is the reference (host_settled_by_eV). The barrier is the path's top over its start, and the top over the element is the sum of those two. Any settling of the glass along the path counts in its top and end. An element's reference is its crystal, relaxed in each functional: rhombohedral Bi. A rate is (kT/h) exp(−barrier/kT), with that prefactor assumed, for a guest that is already at the start. It ignores the hop back, and so is no rate of diffusion. Neighbours lie within 0.45 Å of the sum of the two covalent radii. Charges and volumes are Bader's, and are null where the program warned of unstable basins at or beside the guest, and for Be, whose charges proved erratic. Moments are Hirshfeld's, and in a host that is otherwise no magnet a small one on the cell alone may be an artefact. atoms_near lists those within 3.6 Å of the guest, by their x, y and z from it in Å. band is at the one k-point, and gives each image's distance of the guest from its start in Å, and its energy in eV. Of the other bands, an unfinished one was usually stopped as too high, so its top is no saddle, and one to no well ends under 0.05 eV below its top. band's_warnings are the program's own codes. estimated_change_at_a_relaxed_volume_eV comes from the pressures and the bulk modulus, and isn't included in any value.", "lab_check": "This missed its check. It rests on three loose measurements of Cu's activation energy, with a mark of 25% on average. The last probably includes the energy of solution, and our mean top over the element is 58% under it. We found no value that we could use for amorphous Ta–N, Ta–Si–N, Ti–Si–N, W–N or a carbide. In 32 scored cases in metallic glasses the same barrier was on average 53% off, and too low in all. So these single hops' barriers and rates shouldn't be taken for those of long-range diffusion. No solution energy was checked.", "known_errors": "Sites differ, so in nitrides and carbides a case's mean solution energy has a standard error of about 0.24 eV (34% of its typical size), and its mean barrier one of 0.23 eV (18%). In other hosts those are 0.16 eV (26%) and 0.18 eV (16%). A missed path leaves a barrier too high, and a missed site leaves a solution energy too high and usually its barrier too low. A settling of the glass that no run exposed counts as binding, and leaves a solution energy too low. The later rounds of the search lowered the first round's top by over 0.1 eV in 161 of 791 voids. In 5% of hops the motion across the top is chiefly the host's, so the barrier of the guest's own step may differ. In 15 cases, a search twice as hard from another seed moved 90 solution energies by a mean of 0.24 eV (31% of their mean size): 22 down and 14 up by over 0.1 eV, and at worst by 2.0. It moved 88 barriers by a mean of 0.29 eV (22% of their mean size): 22 down and 24 up by over 0.1 eV, and at worst by 2.5. It moved those 15 cases' mean barriers by a mean of 0.16 eV (12% of their mean size). Going from the one k-point to the mesh moved 1309 barriers of voids and vacancies by a mean of 0.05 eV (5% of their mean size), and a 3×3×3 mesh then moved 16 voids' barriers by a mean of 0.02 eV (1% of their mean size). VASP's r²SCAN, on the same structures, differed from 23 barriers by a mean of 0.005 eV (0.5% of their mean size). The test of a top's order left 13 voids' barriers unchanged, 12 of them in metallic glasses. Three more, in trial cells of nitrides, gave no comparison, as the repeat found a lower start. No larger cell was tried.", "the_host": {"cells": "3 periodic cells with no surface, chosen from four or five for a low energy and no strong Bragg peak, though so small a cell can be partly ordered or demixed. Learned potentials quenched them from the melt (NEP89, under 1 GPa, at about 200 and 600 K/ps; PET-MAD-S 1.6 at about 1000 K/ps), with springs to keep hot anions from pairing. The learned PET-MAD-S 1.6 annealed each briefly and kept whichever of 550 or more local disturbances, swaps of unlike atoms among them, lowered it, and r²SCAN relaxed it to about zero stress. Such a glass can still settle further, and a deposited film can be more porous, less pure or crystalline.", "atoms_in_a_cell": {"N": 20, "W": 80}, "in_r²SCAN_without_spin": {"density_g_cm3": 17.42, "one_cell's_rough_bulk_modulus_GPa": 300, "states_at_the_Fermi_level_per_eV_and_atom": 0.53, "mean_Bader_charges_e": {"N": -1.56, "W": 0.39}}}, "over_the_voids": {"solution_energy_eV": {"count": 6, "r²SCAN's_range": [4.72], "r²SCAN's_standard_error": 0.32, "methods'_agreement_beyond_0.05_eV": {"on_each_member's_sign": {"agree": 6, "disagree": 0}, "on_each_pair's_order": {"agree": 14, "disagree": 0, "too_close_to_tell": 1}}}, "barrier_eV": {"count": 6, "r²SCAN's_standard_error": 0.22, "methods'_agreement_beyond_0.05_eV": {"on_each_member's_sign": {"agree": 6, "disagree": 0}, "on_each_pair's_order": {"agree": 11, "disagree": 2, "too_close_to_tell": 2}}}, "top_over_the_element_eV": {"count": 6, "r²SCAN's_standard_error": 0.44, "methods'_agreement_beyond_0.05_eV": {"on_each_member's_sign": {"agree": 6, "disagree": 0}, "on_each_pair's_order": {"agree": 14, "disagree": 1}}}}, "voids": [{"cell": 1, "solution_energy_eV": {"r²SCAN": 4.72, "PBEsol": 4.52, "RPBE": 4.57}, "end_over_start_eV": {"PBEsol": 0.31, "RPBE": 0.03}, "log10_of_the_hop's_rate_per_s": {"100 °C": {"r²SCAN": -18.9, "PBEsol": -15.9, "RPBE": -15.2, "spread": 3.7}, "400 °C": {"r²SCAN": -4.5, "PBEsol": -2.8, "RPBE": -2.4, "spread": 2.1}}, "in_r²SCAN": {"start's_distance_from_the_void_Å": 0.7, "at_the_start": {"neighbours": {"W": {"count": 11, "shortest_Å": 2.65, "mean_Å": 2.86}}, "charge_e": -0.48, "volume_Å³": 19.5, "moment_μB": 0.0}, "host_atoms_displaced_over_1_Å_at_the_start": {"N": 2}, "rise_in_the_cell's_pressure_on_insertion_GPa": 5.63, "estimated_change_at_a_relaxed_volume_eV": {"solution_energy": -0.49, "barrier": -0.07}, "at_the_top": {"neighbours": {"W": {"count": 11, "shortest_Å": 2.64, "mean_Å": 3.04}}, "charge_e": -0.25, "volume_Å³": 21.4, "moment_μB": 0.0}, "moving_most_across_the_top": "W, 2.6 Å from the guest", "at_the_end": {"neighbours": {"N": {"count": 1, "shortest_Å": 2.56, "mean_Å": 2.56}, "W": {"count": 11, "shortest_Å": 2.76, "mean_Å": 3.08}}, "charge_e": -0.02, "volume_Å³": 21.3, "moment_μB": 0.0}, "jump_Å": 2.18, "neighbours_left_behind": 5, "other_atoms_that_moved_over_1_Å": ["W 2.3", "W 1.6", "W 1.4"], "band": [[0.0, 0.0], [0.1, 1.47], [0.1, 1.33], [0.1, 1.48], [0.5, 1.63], [1.4, 1.88], [1.8, 2.16], [1.9, 2.34], [2.0, 1.55], [2.1, 0.62], [2.2, 0.12]], "other_bands'_tops_eV": ["2.41", "2.61", "1.27 (to no well)", "2.85 (unfinished)", "4.07 (unfinished)"], "proposed_paths_that_gave_no_band": 1, "moved_with_spin": false, "rise_in_the_cell's_pressure_from_start_to_top_GPa": 0.41}}, {"cell": 1, "took_the_site_of_a_host_atom": "W", "solution_energy_eV": {"r²SCAN": 3.25, "PBEsol": 3.06, "RPBE": 3.11}, "barrier_eV": {"r²SCAN": 2.04, "PBEsol": 1.95, "RPBE": 1.89}, "top_over_the_element_eV": {"r²SCAN": 5.29, "PBEsol": 5.01, "RPBE": 5.01}, "end_over_start_eV": {"r²SCAN": 1.93, "PBEsol": 1.87, "RPBE": 1.88}, "log10_of_the_hop's_rate_per_s": {"100 °C": {"r²SCAN": -14.7, "PBEsol": -13.4, "RPBE": -12.7, "spread": 2.0}, "400 °C": {"r²SCAN": -2.1, "PBEsol": -1.4, "RPBE": -1.0, "spread": 1.1}}, "in_r²SCAN": {"start's_distance_from_the_void_Å": 3.2, "at_the_start": {"neighbours": {"W": {"count": 11, "shortest_Å": 2.64, "mean_Å": 3.03}}, "charge_e": -0.07, "volume_Å³": 19.7, "moment_μB": 0.0}, "host_atoms_displaced_over_1_Å_at_the_start": {"N": 1, "W": 3}, "rise_in_the_cell's_pressure_on_insertion_GPa": 5.69, "estimated_change_at_a_relaxed_volume_eV": {"solution_energy": -0.5, "barrier": -0.05}, "at_the_top": {"neighbours": {"W": {"count": 9, "shortest_Å": 2.71, "mean_Å": 2.95}}, "charge_e": 0.0, "volume_Å³": 20.6, "moment_μB": 0.0}, "moving_most_across_the_top": "W, 3.1 Å from the guest", "at_the_end": {"neighbours": {"N": {"count": 1, "shortest_Å": 2.63, "mean_Å": 2.63}, "W": {"count": 10, "shortest_Å": 2.65, "mean_Å": 2.96}}, "charge_e": -0.02, "volume_Å³": 20.0, "moment_μB": 0.0}, "jump_Å": 2.3, "neighbours_left_behind": 6, "other_atoms_that_moved_over_1_Å": ["W 2.3", "W 2.2", "W 1.9", "W 1.1"], "band": [[0.0, 0.0], [0.4, 0.51], [0.7, 0.82], [0.8, 0.59], [0.9, 1.4], [1.0, 1.73], [1.2, 1.72], [1.4, 1.69], [1.8, 1.6], [2.1, 1.97], [2.3, 1.78]], "other_bands'_tops_eV": ["2.03", "3.41 (unfinished)", "5.79 (unfinished)"], "moved_with_spin": false, "rise_in_the_cell's_pressure_from_start_to_top_GPa": 0.28}}, {"cell": 2, "took_the_site_of_a_host_atom": "W", "solution_energy_eV": {"r²SCAN": 3.42, "PBEsol": 3.12, "RPBE": 3.2}, "barrier_eV": {"r²SCAN": 2.26, "PBEsol": 2.19, "RPBE": 2.04}, "top_over_the_element_eV": {"r²SCAN": 5.68, "PBEsol": 5.32, "RPBE": 5.24}, "end_over_start_eV": {"r²SCAN": 1.13, "PBEsol": 1.17, "RPBE": 1.11}, "log10_of_the_hop's_rate_per_s": {"100 °C": {"r²SCAN": -17.6, "PBEsol": -16.7, "RPBE": -14.7, "spread": 2.9}, "400 °C": {"r²SCAN": -3.8, "PBEsol": -3.3, "RPBE": -2.1, "spread": 1.7}}, "in_r²SCAN": {"start's_distance_from_the_void_Å": 2.1, "at_the_start": {"neighbours": {"W": {"count": 10, "shortest_Å": 2.69, "mean_Å": 2.96}}, "charge_e": -0.17, "volume_Å³": 20.9, "moment_μB": 0.0}, "host_atoms_displaced_over_1_Å_at_the_start": {"N": 2, "W": 2}, "rise_in_the_cell's_pressure_on_insertion_GPa": 6.22, "estimated_change_at_a_relaxed_volume_eV": {"solution_energy": -0.59, "barrier": -0.25}, "at_the_top": {"neighbours": {"W": {"count": 9, "shortest_Å": 2.7, "mean_Å": 3.02}}, "charge_e": -0.14, "volume_Å³": 21.3, "moment_μB": 0.0}, "moving_most_across_the_top": "the guest", "at_the_end": {"neighbours": {"N": {"count": 1, "shortest_Å": 2.63, "mean_Å": 2.63}, "W": {"count": 10, "shortest_Å": 2.7, "mean_Å": 2.98}}, "charge_e": -0.12, "volume_Å³": 20.3, "moment_μB": 0.0}, "jump_Å": 2.24, "neighbours_left_behind": 5, "other_atoms_that_moved_over_1_Å": ["W 1.9", "W 1.7", "W 1.5", "N 1.5"], "band": [[0.0, 0.0], [0.2, 0.02], [0.1, 0.1], [0.3, 1.03], [0.5, 1.97], [0.9, 2.16], [1.5, 1.9], [1.9, 1.57], [2.0, 1.43], [2.2, 1.48], [2.2, 0.98]], "band's_warnings": ["neb_end_point"], "other_bands'_tops_eV": ["5.43 (unfinished)", "5.92 (unfinished)"], "moved_with_spin": false, "rise_in_the_cell's_pressure_from_start_to_top_GPa": 1.24}}, {"cell": 2, "solution_energy_eV": {"r²SCAN": 3.42, "PBEsol": 3.18, "RPBE": 3.36}, "barrier_eV": {"r²SCAN": 2.34, "PBEsol": 2.04, "RPBE": 2.09}, "top_over_the_element_eV": {"r²SCAN": 5.75, "PBEsol": 5.22, "RPBE": 5.45}, "end_over_start_eV": {"PBEsol": 1.82, "RPBE": 1.73}, "log10_of_the_hop's_rate_per_s": {"100 °C": {"r²SCAN": -18.7, "PBEsol": -14.7, "RPBE": -15.3, "spread": 4.0}, "400 °C": {"r²SCAN": -4.3, "PBEsol": -2.1, "RPBE": -2.5, "spread": 2.2}}, "host_settled_by_eV": {"r²SCAN": 0.21}, "in_r²SCAN": {"start's_distance_from_the_void_Å": 3.2, "at_the_start": {"neighbours": {"W": {"count": 9, "shortest_Å": 2.62, "mean_Å": 2.84}}, "charge_e": -0.41, "volume_Å³": 20.5, "moment_μB": 0.0, "atoms_near": "W -2.11 -0.52 -1.46; W 1.19 2.05 1.12; W 2.49 -0.34 -0.76; W -1.25 -1.67 1.67; W 0.72 -2.61 -0.44; W -1.79 1.89 1.16; N -0.92 0.70 -2.63; W -0.60 2.51 -1.32; W 0.12 0.52 3.00; N -1.90 0.18 2.51; N 2.95 1.08 0.64; N 1.89 0.22 -2.71; N 0.33 -3.00 1.67; W 2.70 -0.29 2.16"}, "host_atoms_displaced_over_1_Å_at_the_start": {"W": 1}, "rise_in_the_cell's_pressure_on_insertion_GPa": 5.44, "estimated_change_at_a_relaxed_volume_eV": {"solution_energy": -0.62, "barrier": 0.03}, "at_the_top": {"neighbours": {"N": {"count": 2, "shortest_Å": 2.29, "mean_Å": 2.41}, "W": {"count": 10, "shortest_Å": 2.58, "mean_Å": 2.95}}, "charge_e": 0.14, "volume_Å³": 18.9, "moment_μB": 0.0}, "moving_most_across_the_top": "the guest", "at_the_end": {"neighbours": {"N": {"count": 2, "shortest_Å": 2.29, "mean_Å": 2.45}, "W": {"count": 9, "shortest_Å": 2.63, "mean_Å": 2.91}}, "charge_e": 0.09, "volume_Å³": 18.8, "moment_μB": 0.0}, "jump_Å": 2.48, "neighbours_left_behind": 6, "other_atoms_that_moved_over_1_Å": ["N 1.2"], "band": [[0.0, 0.0], [0.2, 0.42], [0.4, 0.95], [0.8, 1.2], [1.3, 1.55], [1.8, 2.14], [2.2, 2.36], [2.5, 2.08], [2.5, 1.97], [2.5, 2.05]], "band's_warnings": ["neb_end_point"], "other_bands'_tops_eV": ["2.91 (unfinished)", "3.12 (unfinished)", "3.24 (unfinished)", "3.85 (unfinished)"], "moved_with_spin": false, "rise_in_the_cell's_pressure_from_start_to_top_GPa": -0.18}}, {"cell": 3, "doubts": ["Some of these results are doubtful; see the notes after them."], "barrier_eV": {"RPBE": 0.95}, "end_over_start_eV": {"PBEsol": -0.63, "RPBE": -0.4}, "log10_of_the_hop's_rate_per_s": {"100 °C": {"r²SCAN": -0.9, "PBEsol": 1.3, "RPBE": 0.1, "spread": 2.2}, "400 °C": {"r²SCAN": 5.5, "PBEsol": 6.7, "RPBE": 6.0, "spread": 1.2}}, "host_settled_by_eV": {"r²SCAN": 0.39}, "in_r²SCAN": {"start's_distance_from_the_void_Å": 0.8, "at_the_start": {"neighbours": {"N": {"count": 1, "shortest_Å": 2.59, "mean_Å": 2.59}, "W": {"count": 11, "shortest_Å": 2.87, "mean_Å": 3.17}}, "charge_e": 0.15, "volume_Å³": 22.0, "moment_μB": 0.0}, "host_atoms_displaced_over_1_Å_at_the_start": {"N": 2, "W": 2}, "rise_in_the_cell's_pressure_on_insertion_GPa": 4.44, "estimated_change_at_a_relaxed_volume_eV": {"solution_energy": -0.33, "barrier": 0.01}, "at_the_top": {"neighbours": {"W": {"count": 9, "shortest_Å": 2.66, "mean_Å": 2.98}}, "charge_e": -0.07, "volume_Å³": 21.6, "moment_μB": 0.0}, "moving_most_across_the_top": "N, 3.0 Å from the guest", "at_the_end": {"neighbours": {"W": {"count": 10, "shortest_Å": 2.79, "mean_Å": 3.04}}, "charge_e": -0.04, "volume_Å³": 21.7, "moment_μB": 0.0}, "jump_Å": 2.63, "neighbours_left_behind": 8, "other_atoms_that_moved_over_1_Å": ["W 2.1", "N 1.7"], "band": [[0.0, 0.0], [0.1, 0.08], [0.3, 0.03], [0.3, 0.37], [0.8, 0.81], [1.5, 0.81], [1.9, 0.81], [2.2], [2.4, -0.11], [2.6, -0.34], [2.6, -0.4]], "other_bands'_tops_eV": ["1.12", "1.14", "1.67 (unfinished)", "3.85 (unfinished)"], "moved_with_spin": false, "rise_in_the_cell's_pressure_from_start_to_top_GPa": -0.04}, "notes_on_the_results": {"doubts": ["The host settled by 0.4 eV around this guest, so its cell is no longer quite the one that other guests met."]}}, {"cell": 3, "barrier_eV": {"PBEsol": 2.48, "RPBE": 2.23}, "end_over_start_eV": {"PBEsol": 2.1, "RPBE": 1.93}, "log10_of_the_hop's_rate_per_s": {"100 °C": {"r²SCAN": -19.6, "PBEsol": -20.6, "RPBE": -17.2, "spread": 3.4}, "400 °C": {"r²SCAN": -4.9, "PBEsol": -5.4, "RPBE": -3.5, "spread": 1.9}}, "in_r²SCAN": {"start's_distance_from_the_void_Å": 0.7, "at_the_start": {"neighbours": {"W": {"count": 13, "shortest_Å": 2.63, "mean_Å": 3.01}}, "charge_e": -0.37, "volume_Å³": 19.9, "moment_μB": 0.0}, "host_atoms_displaced_over_1_Å_at_the_start": {"N": 2}, "rise_in_the_cell's_pressure_on_insertion_GPa": 2.37, "estimated_change_at_a_relaxed_volume_eV": {"solution_energy": -0.08, "barrier": -0.14}, "at_the_top": {"neighbours": {"W": {"count": 10, "shortest_Å": 2.6, "mean_Å": 3.01}}, "charge_e": -0.23, "volume_Å³": 21.5, "moment_μB": 0.0}, "moving_most_across_the_top": "the guest", "at_the_end": {"neighbours": {"W": {"count": 9, "shortest_Å": 2.62, "mean_Å": 2.91}}, "charge_e": -0.28, "volume_Å³": 20.9, "moment_μB": 0.0}, "jump_Å": 2.8, "neighbours_left_behind": 9, "other_atoms_that_moved_over_1_Å": ["W 1.7", "N 1.2"], "band": [[0.0, 0.0], [0.3, 0.62], [0.5, 0.52], [1.3, 1.12], [1.9, 1.89], [2.4, 2.35], [2.8, 1.98]], "other_bands'_tops_eV": ["3.74", "3.88 (unfinished)", "4.99 (unfinished)"], "proposed_paths_that_gave_no_band": 1, "moved_with_spin": false, "rise_in_the_cell's_pressure_from_start_to_top_GPa": 1.53}}], "run_times": ["a search for paths on the learned potential PET-MAD-S 1.6 (101 atoms): 4,692 s on 16 vCPUs (AMD EPYC).", "r²SCAN relaxations and elastic bands in our DFT code, for a guest in a void, 14 runs (101 atoms): 45 to 117 s each on one H100.", "searches for saddles and their ends with a learned potential, and not DFT, 6 runs (101 atoms): 23 to 129 s each on one shared H100.", "a search for paths on the learned potential PET-MAD-S 1.6, 2 runs (101 atoms): 2,172 to 2,822 s each on 4 vCPUs (AMD EPYC).", "searches for lower electronic states, and single points in r²SCAN, PBEsol and RPBE, in our DFT code, 8 runs (100 to 101 atoms): 31 to 89 s each on one H100.", "r²SCAN relaxation of an element's crystal in our DFT code (2 atoms): 18 s on 8 vCPUs (AMD EPYC).", "PBEsol relaxation of an element's crystal in our DFT code (2 atoms): 12 s on 8 vCPUs (AMD EPYC).", "RPBE relaxation of an element's crystal in our DFT code (2 atoms): 13 s on 8 vCPUs (AMD EPYC).", "searches for lower electronic states, and single points in r²SCAN, PBEsol and RPBE, in our DFT code, 3 runs (100 atoms): 28 to 32 s each on one H200."]}